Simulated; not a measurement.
{"formula": "V2Pt3", "space_group": "I4/mmm", "property": "magnetic ground state among collinear orders", "method": {"name": "r²SCAN", "program": "dft", "known_error": "On metals of V to Ni other than oxides and halides in our tests, it told rightly whether a magnet has a net moment or is an antiferromagnet in 82 of 96, made strong magnets' net moments 14% too large on average, and gave moments to 13 of 22 that have no magnetic order. Its competing phases and elements may have used any of our builds. Put on one zero, their energies agreed within 0.13 meV per atom in nine of ten, but about one magnetic run in fifty ended in another state."}, "notes": ["The moments are spins alone, and a site's is that within a sphere whose radius is about 0.4 of its atom's shortest bond.", "The values with spin–orbit coupling rest on a further run, with no atom moved and the spins started along c. All the others leave it out.", "Plain r²SCAN's moments in the antiferromagnetic metals that we tested were about right where the measured ones are large, but 1 to 2 μB too high where those are about 2 μB or less. Plain r²SCAN also gives moments, small or large, to many metals that have no magnetic order."], "caution": "Some of these results are doubtful; see the notes after them.", "values": {"magnetic_order": "antiferromagnetic", "kind_of_order_is_decided_in_this_method": true, "net_moment_μB_per_formula_unit": 0.0, "site_moments_μB": {"V": [1.02, -1.02]}, "with_spin_orbit": {"sizes_of_spin_moments_μB": {"V": 0.98}}, "without_it_on_the_same_k_points": {"sizes_of_spin_moments_μB": {"V": 1.03}}, "list_of_orders": [{"order": "the ground state's order (spins opposed in all of the V–V pairs at 2.71 Å and none at 3.87 Å)", "energy_meV_per_magnetic_atom": -38}, {"order": "spins opposed in all of the V–V pairs at 2.71 Å and all at 3.87 Å", "energy_meV_per_magnetic_atom": -34}, {"order": "spins opposed in 3/4 of the V–V pairs at 2.71 Å and none at 3.87 Å", "energy_meV_per_magnetic_atom": -28}, {"order": "spins opposed in half of the V–V pairs at 2.71 Å and all at 3.87 Å", "energy_meV_per_magnetic_atom": -18.2}, {"order": "no moments", "energy_meV_per_magnetic_atom": 0}]}, "structure": {"cell": {"a": 2.724, "c": 19.424}, "sites": [["V", "4e", 0, 0, 0.4007], ["Pt", "2a", 0, 0, 0], ["Pt", "4e", 0, 0, 0.1936]], "relaxed_in": "r²SCAN", "starting_structure": "a calculated one from the Alexandria database"}, "ground_state": {"method": "r²SCAN", "program": "dft", "energy_above_hull_meV_per_atom": 29}, "notes_on_the_results": {"notes": ["By their coarse meshes of k-points, the list's energies can be several meV off.", "Spins are opposed in all of the V–V pairs at 2.72 Å and in none at 3.85 Å. The spins form alternating (110) layers, 1.9 Å apart. Only some starts reach its moments, and DFT often gives such a metal moments that the real one lacks, so this one's may not be real.", "This is the lowest state found from 12 collinear starts. The list's distances and energies, per V, are from rougher runs with fewer k-points, on the structure relaxed from parallel spins. With the two compared states relaxed and with the full k-points, this state lies 43 meV per V below the state without moments. The list leaves out further states, from −11.5 up."]}}